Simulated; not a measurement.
{"step": "CHCHCHCHCHC* + O* → CCHCHCHCHC* + OH*", "face": "Rh(111)", "about": "Part of a network of reactions for the thermal atomic layer deposition of Rh on itself. The slab was cut from the crystal at rev-vdW-DF2's lattice (a = 3.811 Å), and is 6.6 Å thick, with its lowest 50% of atoms held. In rev-vdW-DF2's tests of this slab with Cl, CO and an adatom, a finer k-mesh than the energies' moved an energy of adsorption by up to 0.01 eV (0.6%), a wider cell (where the site was the same) by 0.04 eV (2.1%), and more held layers by 0.06 eV (3.0%), where the percentages are of those energies' mean size. The clean slab has no moment in rev-vdW-DF2, but r²SCAN+rVV10 has a magnetic state that is 3 meV an atom lower, which isn't used.", "method": "Plane-wave PAW DFT in our DFT code. rev-vdW-DF2 made the structures and vibrations, from starts that learned potentials proposed, and r²SCAN+rVV10, optB88-vdW and RPBE are single points on those structures. optB88-vdW is close kin to rev-vdW-DF2, so their agreement shows little, and RPBE has no dispersion, so it binds large fragments too weakly. A star marks what is adsorbed. Each fragment is alone in its cell on a clean face, where a film that grows is crowded and rough. Energies are electronic, with no zero-point energy unless they say so. The slab is Rh64, with its lowest 32 atoms held, in a cell of 1.01 nm² by 22.5 Å, with a dipole correction. Its k-mesh is 2×2 shifted for structures and 3×3 shifted for energies, which are extrapolated from a Gaussian smearing of 0.2 eV. Each energy had a search for lower electronic states. rev-vdW-DF2's also tested for a magnet, and the other methods have spin only where it found one. Wavenumbers are with the slab held still, so by the reduced mass the stretch of a bond to one of its atoms is too low, by up to about half where that atom is much the lighter. Reactants and products are each at their lowest found, and apart, from runs that aren't among those timed here. Atoms count as bonded within 1.22 times the sum of their covalent radii plus 0.1 Å, and hollows of different stacking aren't told apart.", "search": "The learned potential PET-MAD began 18 scans and 40 guesses with the bonds half made, and refined the lowest, which it also tried at 24 other places. Another learned potential climbed from 32 copies of the lowest tops. DFT tried 2 of the lowest paths, and a lower one may exist. Moves between sites and conformers are taken to be faster than the step. One calculator jumped between all these structures, which is the likely cause of any warning on its trajectory's energy.", "known_errors": ["Against 15 barriers of small molecules on Ru, Rh, Ir and NiAl, derived from measurements (three are those of functionals that match molecular beams, one of them RPBE), the mean absolute error was 0.41 eV (46% of the mean size) in rev-vdW-DF2, 0.50 (55%) in r²SCAN+rVV10, 0.35 (39%) in optB88-vdW and 0.16 (18%) in RPBE. On average rev-vdW-DF2 put the 7 from the gas 0.56 eV (77%) too low, the 5 splittings on the surface 0.29 eV (31%) too low and the 3 recombinations 0.28 eV (22%) too high. In rev-vdW-DF2, 29 differences between them of over 0.2 eV (0.87 on average) were 58% off, and 86% had the right sign. So rev-vdW-DF2 missed our pass mark (0.2 eV and 25%, with differences under 50% off and 85% right in sign). RPBE met it. Trends between faces are barely tested. No measured case had a halogen, a precursor or a large ligand, or was on Mo or a silicide.", "A random 162 steps were searched again on PET-MAD alone, about three times as hard and from another seed. In rev-vdW-DF2 its top was over 0.1 eV lower (about 14% of a typical barrier) in 24, and that much higher in 11. Only 10 of the lower ones were converged saddles that lead to the products, and those were at most 0.5 eV lower.", "As a test of the program alone, VASP made r²SCAN+rVV10 single points on the same structures for 1099 steps of smaller fragments without spin. Its barriers differed from our DFT code's by a mean 0.004 eV (0.6% of their mean size), and by at most 0.03."], "outcome": "The top is a saddle that was converged on DFT's forces, with a negative curvature along its mode. DFT relaxations from its two sides gave the structures before and after it. Those could stop at 0.05 eV/Å, so either may be a shelf and no true minimum.", "top_above_the_reactants_eV": {"rev-vdW-DF2": 1.35, "r²SCAN+rVV10": 1.44, "optB88-vdW": 1.39, "RPBE": 1.38, "range": "0.09 eV, 6% of their mean size (0.09 eV without RPBE)"}, "reaction_energy_eV": {"rev-vdW-DF2": 0.1, "r²SCAN+rVV10": 0.05, "optB88-vdW": 0.09, "RPBE": 0.09, "range": "0.05 eV, of values near zero (0.05 eV without RPBE)", "signs": "agree"}, "rates": {"about": "By transition-state theory, at kT/h over the highest in free energy of the top and the two sides, with no tunnelling, diffusion or count of equivalent paths. Where two fragments meet, a constant is per site, and is to be multiplied by both coverages. The adsorbate's atoms vibrate harmonically on a rigid slab, with imaginary modes and those under 50 cm⁻¹ raised to that, which understates the entropy of what is loosely bound.", "°C": [200, 300, 400], "forward": {"rev-vdW-DF2_zero_point_change_to_the_top_eV": -0.15, "rev-vdW-DF2_prefactor_over_the_top_at_300_°C_per_s": "1.2e+13", "log10_rate_constant_per_s": {"rev-vdW-DF2": [0.3, 2.6, 4.2], "r²SCAN+rVV10": [-0.7, 1.7, 3.5], "optB88-vdW": [-0.2, 2.2, 3.9], "RPBE": [-0.1, 2.3, 3.9], "range": [1.0, 0.9, 0.7], "range_without_RPBE": [1.0, 0.9, 0.7]}}, "backward": {"rev-vdW-DF2_zero_point_change_to_the_top_eV": -0.15, "rev-vdW-DF2_prefactor_over_the_top_at_300_°C_per_s": "5.6e+12", "log10_rate_constant_per_s": {"rev-vdW-DF2": [1.0, 3.0, 4.5], "r²SCAN+rVV10": [-0.6, 1.8, 3.4], "optB88-vdW": [0.5, 2.6, 4.1], "RPBE": [0.6, 2.7, 4.2], "range": [1.6, 1.2, 1.1], "range_without_RPBE": [1.6, 1.2, 1.1]}}}, "in_rev-vdW-DF2": {"apart": {"CHCHCHCHCHC*": "C to 3 Rh (×2); C to 1 Rh (×4)", "O*": "O to 3 Rh", "CCHCHCHCHC*": "C to 3 Rh (×2); C to 1 Rh (×4)", "OH*": "O to 3 Rh"}, "along_the_path": {"before": {"eV_against_the_top_on_the_structures_mesh": -1.12, "parting_C10–H11_Å": 1.1, "forming_H11–O12_Å": 2.34, "bonded": "C to 3 Rh (×2); C to 1 Rh (×4); O to 3 Rh"}, "top": {"eV_against_the_top_on_the_structures_mesh": 0.0, "parting_C10–H11_Å": 1.43, "forming_H11–O12_Å": 1.28, "bonded": "C to 3 Rh (×2); C to 1 Rh (×4); O to 3 Rh"}, "after": {"eV_against_the_top_on_the_structures_mesh": -1.11, "parting_C10–H11_Å": 2.83, "forming_H11–O12_Å": 0.98, "bonded": "C to 3 Rh (×2); C to 1 Rh (×4); O to 2 Rh"}}, "at_the_top": {"bonds_to_the_slab_Å": {"C1–Rh(s)": [1.97, 1.97, 2.04], "C2–Rh(s)": [2.21], "C4–Rh(s)": [2.22], "C6–Rh(s)": [2.21], "C8–Rh(s)": [2.19], "C10–Rh(s)": [1.98, 2.14, 2.19], "O12–Rh(s)": [2.02, 2.19, 2.2]}, "own_bonds_Å": {"C1–C2": 1.42, "C2–C4": 1.47, "C4–C6": 1.44, "C6–C8": 1.47, "C8–C10": 1.42}, "bader_charge_e": -1.2, "bader_charges_e": {"C1": -0.33, "C2": -0.05, "C4": -0.06, "C6": -0.06, "C8": -0.05, "C10": -0.42, "O12": -0.86}, "work_function_eV": {"clean": 5.43, "with_it": 4.69}, "d_band_centre_of_the_bonded_atoms_when_clean_eV": -1.77, "largest_move_of_a_slab_atom_Å": 0.26, "wavenumbers_cm-1": "1715i 169 203 249 257 304 323 343 364 418 448 470 489 504 513 636 768 776 800 805 850 914 943 990 1156 1170 1204 1275 1335 1356 1370 1402 3004 3017 3027 3038", "structure_Å": "C1 0.00 0.00 1.26; C2 1.10 -0.20 2.13; H3 1.14 -1.08 2.79; C4 2.19 0.78 2.29; H5 3.07 0.34 2.77; C6 2.20 2.21 2.28; H7 3.09 2.64 2.76; C8 1.11 3.19 2.16; H9 1.16 4.05 2.85; C10 -0.08 2.91 1.44; H11 -1.46 2.96 1.83; O12 -2.69 2.91 1.48; Rh(s) -1.38 -0.85 0.14; Rh(s) 1.39 -0.85 0.03; Rh(s) -0.06 1.53 0.02; Rh(s) 2.72 1.51 0.25; Rh(s) 1.36 3.87 0.10; Rh(s) -1.37 3.93 0.06; Rh(s) -2.79 1.50 0.04; Rh(s) -4.07 3.85 0.06"}}, "run_times": ["a search for a fragment's poses with the learned potential PET-MAD (75 atoms): 718 s on 16 vCPUs (AMD EPYC).", "a search for a step's saddles with the learned potential PET-MAD (76 atoms): 1,561 s on 16 vCPUs (AMD EPYC).", "rev-vdW-DF2 search for a saddle and its ends in our DFT code, with the learned potential PET-MAD choosing the steps (76 atoms): 599 s on 16 vCPUs (Intel Xeon).", "rev-vdW-DF2 relaxation of a slab in our DFT code (64 atoms): 27 s on 16 vCPUs (AMD EPYC).", "rev-vdW-DF2 single point on a slab in our DFT code, with a search for lower electronic states, 3 runs (64 to 76 atoms): 21 to 759 s each on 16 vCPUs (AMD EPYC, Intel Xeon).", "r²SCAN+rVV10 single point on a slab in our DFT code, with a search for lower electronic states, 2 runs (64 to 76 atoms): 103 to 168 s each on 16 vCPUs (AMD EPYC).", "optB88-vdW single point on a slab in our DFT code, with a search for lower electronic states, 2 runs (64 to 76 atoms): 43 to 62 s each on 16 vCPUs (AMD EPYC).", "RPBE single point on a slab in our DFT code, with a search for lower electronic states, 2 runs (64 to 76 atoms): 26 to 50 s each on 16 vCPUs (AMD EPYC, Intel Xeon).", "searches for saddles and their ends with a learned potential, and not DFT (76 atoms): 5 s on one shared H100.", "rev-vdW-DF2 force constants of an adsorbate by finite differences in our DFT code, 2 runs (76 atoms): 408 to 697 s each on 16 vCPUs (AMD EPYC)."]}